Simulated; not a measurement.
{"material": "YAs on GaN(000-1)", "family": "contacts to nitride semiconductors", "design": {"semiconductor": "GaN", "face": "(000-1)", "contact": "YAs"}, "name": "YAs on GaN(000-1)", "semiconductor": "GaN", "semiconductor_face": "(000-1)", "contact": "YAs", "contact_structure": "rock salt", "contact_space_group": "Fm-3m", "spin": "none, so any magnetic order is left out", "terminating_element": null, "segregated_element": null, "method": "Periodic cells of alternating semiconductor and contact, each with two interfaces and its own orientation of the contact, which takes the strain. The learned potential PET-MAD chose each cell's endings and arrangement. Our DFT code then relaxed all but the semiconductor's middle in r²SCAN (PAW, 480 eV). A barrier joins r²SCAN's Fermi level to the bulk's HSE06 band edges through the electrostatic potential in that middle, with spin–orbit coupling in the valence edge. It is the named face's, and the interface energy is the mean of that face's and the opposite one's. The interface energy is against the bulk semiconductor and the strained contact, whose strain energy is the learned potential's, at the chemical potentials given, which are in the middle of any range that is left free, and against the pure element for any added atoms. That with no reservoir has each cell at the potentials that favour it least, of those that the two crystals allow. A relaxation has settled once its forces are under 0.12 eV/Å and the next step promises under 0.03 eV, or once they are under 0.35 eV/Å and two steps have gained under 0.03 eV.", "check_against_measurements": {"summary": "This method failed its comparison with measurements on such contacts. Against published electron barriers of 13 contacts on GaN and AlN, it was 1.16 eV off (root mean square), though studies of n-type and p-type layers differ by more than that among themselves. Within one study, the difference between two contacts was 1.00 eV off, which is worse than the 0.42 eV of predicting none. AlGaN₂, BN, most compounds and interface energies are unchecked. That comparison came before the search was made to favour stoichiometric faces, and a rerun of most of its cases was still worse than predicting none. The calculated gaps of GaN and AlN are 3.15 and 5.61 eV, against a measured 3.43 (Liu et al., MRS Proceedings) and 6.02 (Physical Review B 82, 075208, 2010). So these values are this method's, and aren't known to be a real contact's.", "properties": {}}, "notes": ["with one cell, the barrier is that of the arrangement found, and another search could give a different one", "on this polar face the barrier is rough, as the potential's slope in the semiconductor's middle is followed in a straight line to the face", "arsenic's chemical potential is against its layers as r²SCAN relaxed them, which lie much further apart than in grey arsenic", "every interface is clean and at 0 K; the search lets the outer 3 to 4 Å of each crystal mix, which for a reactive metal can take up most or all of the contact, as that may be only 11 Å thick", "the search is short and can miss the lowest arrangement, and the barriers have no image lowering or band bending", "the k-mesh is shifted to leave out the zone's centre, so states at a band's very edge aren't sampled; a negative barrier means that the Fermi level lies in the band, and its size is rough", "VASP supplied the band edges' small steps from the k-mesh to the true extrema, and the spin–orbit shift", "in choosing the cells, any more or less N than a stoichiometric face has was priced at whichever end of the semiconductor's range of chemical potentials favours it least", "the search could add or remove outer atoms, so the element that meets the contact needn't be the one that usually ends this face"], "electron_barrier_eV": 0.92, "hole_barrier_eV": 2.24, "hse06_band_gap_eV": 3.15, "interface_energy_J_per_m2": 1.53, "interface_energy_with_no_reservoir_J_per_m2": 2.65, "values_are": "means over the cells", "cells_without_a_result": 0, "barrier_standard_error_eV": 0.27, "barrier_standard_error_is": "from the 0.27 eV by which such a contact's cells usually scatter", "chemical_potentials_against_the_elements_eV": {"Ga": -0.65, "N": -0.65, "Y": -1.83, "As": -1.83}, "cells": [{"contact_face": "(111)", "contact_strains_percent": [2.4, 2.4], "area_angstrom2": 61.6, "formula": "As16Ga61N63Y20", "electron_barrier_eV": 0.92, "hole_barrier_eV": 2.24, "interface_energy_J_per_m2": 1.53, "rough_electron_barrier_at_the_opposite_face_eV": -0.17, "depth_of_the_deepest_atom_whose_bonding_differs_from_the_bulks_angstrom": 5.4, "k_mesh": [4, 4, 1], "largest_force_eV_per_angstrom": 0.115, "relaxation_settled": true, "thickest_mixed_layer_angstrom": 0.0, "contact_atoms": 36, "contact_atoms_over_3.6_angstrom_from_the_semiconductors": 25, "structure_from_the_learned_potential": {"lattice_angstrom": [[6.377, 5.523, 0.0], [-7.971, 2.761, 0.0], [-1.892, -0.516, 38.441]], "species": ["As", "As", "As", "As", "Y", "Y", "Y", "Y", "N", "N", "N", "N", "N", "N", "Ga", "N", "Ga", "Ga", "Ga", "Ga", "Ga", "Ga", "Ga", "N", "Ga", "N", "N", "N", "N", "N", "N", "Ga", "Ga", "Ga", "Ga", "Ga", "Ga", "Ga", "Ga", "Ga", "Ga", "N", "N", "N", "N", "N", "N", "N", "Ga", "Ga", "Ga", "Ga", "Ga", "Ga", "Ga", "N", "N", "N", "N", "N", "N", "N", "Ga", "Ga", "Ga", "Ga", "Ga", "Ga", "Ga", "N", "N", "N", "N", "N", "N", "N", "Ga", "Ga", "Ga", "Ga", "Ga", "Ga", "Ga", "N", "N", "N", "N", "N", "N", "N", "Ga", "Ga", "Ga", "Ga", "Ga", "Ga", "Ga", "N", "N", "N", "N", "N", "N", "N", "Ga", "Ga", "Ga", "Ga", "Ga", "Ga", "Ga", "N", "N", "N", "N", "N", "N", "N", "Ga", "Ga", "Ga", "Ga", "Ga", "Ga", "Ga", "N", "N", "N", "N", "N", "N", "N", "Y", "Y", "Y", "Y", "As", "As", "As", "As", "Y", "Y", "Y", "Y", "As", "As", "As", "As", "Y", "Y", "Y", "Y", "As", "As", "As", "As", "Y", "Y", "Y", "Y"], "cartesian_positions_angstrom": [[1.857, 3.361, -14.397], [-1.413, 0.591, -14.259], [-2.075, 4.598, -14.199], [-5.139, 1.769, -14.02], [-6.85, 3.738, -13.346], [-3.707, 6.512, -12.941], [-0.259, 5.494, -11.947], [-2.134, 2.609, -11.775], [-2.171, 6.358, -11.188], [2.87, 3.598, -11.003], [-6.789, 3.548, -11.156], [-0.443, 3.615, -10.718], [-2.047, 0.825, -10.411], [1.163, 6.361, -10.228], [1.245, 2.658, -10.596], [-3.635, 3.572, -10.311], [-5.177, 2.65, -10.796], [-1.966, 8.116, -10.506], [2.745, 5.401, -10.574], [-3.568, 5.486, -10.185], [-0.41, 3.629, -8.66], [-1.931, 0.825, -8.392], [1.265, 6.382, -8.208], [1.239, 2.594, -8.704], [-3.504, 3.481, -8.288], [-1.851, 8.091, -8.576], [2.91, 5.414, -7.603], [-3.512, 5.45, -8.114], [-5.084, 2.691, -7.536], [-0.267, 5.355, -7.614], [-1.825, 2.658, -7.692], [-6.869, 3.684, -7.682], [2.633, 3.426, -7.671], [-1.848, 6.346, -7.935], [-4.832, 2.728, -5.551], [-3.208, 5.522, -5.284], [-1.598, 2.74, -5.664], [-0.027, 5.444, -5.577], [0.066, 0.158, -5.529], [1.631, 2.733, -5.533], [3.161, 5.548, -5.572], [-6.297, 3.699, -4.766], [3.222, 3.74, -4.841], [-3.194, 3.661, -4.974], [-1.592, 6.484, -5.003], [-1.623, 0.938, -4.938], [-0.022, 3.634, -4.928], [1.549, 6.406, -4.931], [-6.377, 3.682, -2.917], [3.188, 3.682, -2.917], [-3.188, 3.682, -2.917], [-1.594, 6.443, -2.917], [-1.594, 0.92, -2.917], [0.0, 3.682, -2.917], [1.594, 6.443, -2.917], [-4.783, 2.761, -2.277], [-3.188, 5.522, -2.277], [-1.594, 2.761, -2.277], [0.0, 5.522, -2.277], [0.0, 0.0, -2.277], [1.594, 2.761, -2.277], [3.188, 5.522, -2.277], [-4.783, 2.761, -0.32], [-3.188, 5.522, -0.32], [-1.594, 2.761, -0.32], [0.0, 5.522, -0.32], [0.0, 0.0, -0.32], [1.594, 2.761, -0.32], [3.188, 5.522, -0.32], [-6.377, 3.682, 0.32], [3.188, 3.682, 0.32], [-3.188, 3.682, 0.32], [-1.594, 6.443, 0.32], [-1.594, 0.92, 0.32], [0.0, 3.682, 0.32], [1.594, 6.443, 0.32], [-6.377, 3.682, 2.277], [3.188, 3.682, 2.277], [-3.188, 3.682, 2.277], [-1.594, 6.443, 2.277], [-1.594, 0.92, 2.277], [0.0, 3.682, 2.277], [1.594, 6.443, 2.277], [-4.783, 2.761, 2.917], [-3.188, 5.522, 2.917], [-1.594, 2.761, 2.917], [0.0, 5.522, 2.917], [0.0, 0.0, 2.917], [1.594, 2.761, 2.917], [3.188, 5.522, 2.917], [-4.788, 2.763, 4.866], [-3.191, 5.526, 4.865], [-1.592, 2.762, 4.865], [0.003, 5.528, 4.865], [0.003, 0.008, 4.866], [1.599, 2.76, 4.866], [3.189, 5.526, 4.863], [-6.377, 3.684, 5.532], [3.187, 3.688, 5.515], [-3.19, 3.679, 5.499], [-1.597, 6.449, 5.5], [-1.596, 0.92, 5.515], [0.006, 3.685, 5.5], [1.599, 6.445, 5.515], [0.024, 3.693, 7.437], [-3.195, 3.662, 7.436], [-1.611, 6.465, 7.437], [1.605, 6.452, 7.46], [-1.595, 0.913, 7.46], [3.179, 3.693, 7.459], [-6.377, 3.686, 7.492], [-1.572, 2.768, 8.059], [-0.013, 5.546, 8.062], [-3.199, 5.506, 8.06], [1.602, 2.775, 8.13], [-0.013, 0.005, 8.13], [-4.777, 2.754, 8.13], [3.188, 5.526, 8.151], [-1.485, 2.814, 9.963], [-0.093, 5.602, 9.968], [-3.204, 5.412, 9.964], [1.623, 2.796, 10.083], [-4.767, 2.728, 10.084], [6.336, 5.537, 10.085], [3.191, 5.528, 10.105], [-6.377, 3.686, 10.682], [-3.129, 3.609, 10.73], [0.041, 3.777, 10.725], [-1.694, 6.439, 10.727], [-1.6, 0.977, 10.817], [1.558, 6.42, 10.828], [3.232, 3.668, 10.828], [-2.488, 2.253, 12.544], [-3.17, 6.54, 12.552], [0.912, 4.985, 12.54], [-6.363, 3.667, 12.883], [-0.055, 2.727, 14.245], [-0.73, 6.842, 14.248], [-3.962, 4.202, 14.255], [3.205, 5.517, 14.257], [-4.749, 1.825, 15.939], [-0.792, 0.433, 15.942], [-1.576, 4.59, 15.907], [2.39, 3.233, 15.939], [-2.371, 2.289, 17.56], [-6.368, 3.674, 17.552], [0.806, 5.057, 17.564], [-3.182, 6.43, 17.55], [-0.797, 6.906, 19.213], [3.213, 5.506, 19.231], [-3.98, 4.136, 19.199], [0.018, 2.741, 19.218], [-4.783, 1.836, 20.854], [-0.786, 0.431, 20.927], [-1.593, 4.61, 20.855], [2.414, 3.215, 20.878], [-3.17, 6.359, 22.506], [0.772, 5.082, 22.495], [-6.306, 3.664, 22.493], [-2.425, 2.356, 22.483]]}, "structure_relaxed_in_r2scan": {"lattice_angstrom": [[6.377, 5.523, 0.0], [-7.971, 2.761, 0.0], [-1.908, -0.512, 38.361]], "species": ["As", "As", "As", "As", "Y", "Y", "Y", "Y", "N", "N", "N", "N", "N", "N", "Ga", "N", "Ga", "Ga", "Ga", "Ga", "Ga", "Ga", "Ga", "N", "Ga", "N", "N", "N", "N", "N", "N", "Ga", "Ga", "Ga", "Ga", "Ga", "Ga", "Ga", "Ga", "Ga", "Ga", "N", "N", "N", "N", "N", "N", "N", "Ga", "Ga", "Ga", "Ga", "Ga", "Ga", "Ga", "N", "N", "N", "N", "N", "N", "N", "Ga", "Ga", "Ga", "Ga", "Ga", "Ga", "Ga", "N", "N", "N", "N", "N", "N", "N", "Ga", "Ga", "Ga", "Ga", "Ga", "Ga", "Ga", "N", "N", "N", "N", "N", "N", "N", "Ga", "Ga", "Ga", "Ga", "Ga", "Ga", "Ga", "N", "N", "N", "N", "N", "N", "N", "Ga", "Ga", "Ga", "Ga", "Ga", "Ga", "Ga", "N", "N", "N", "N", "N", "N", "N", "Ga", "Ga", "Ga", "Ga", "Ga", "Ga", "Ga", "N", "N", "N", "N", "N", "N", "N", "Y", "Y", "Y", "Y", "As", "As", "As", "As", "Y", "Y", "Y", "Y", "As", "As", "As", "As", "Y", "Y", "Y", "Y", "As", "As", "As", "As", "Y", "Y", "Y", "Y"], "cartesian_positions_angstrom": [[1.841, 3.368, -14.343], [-1.372, 0.561, -14.227], [-2.045, 4.592, -14.182], [-4.961, 1.788, -13.74], [-6.819, 3.718, -13.337], [-3.698, 6.474, -12.966], [-0.273, 5.408, -11.921], [-2.168, 2.558, -11.803], [-2.193, 6.276, -11.189], [2.833, 3.532, -11.009], [-6.818, 3.494, -11.162], [-0.482, 3.543, -10.668], [-2.092, 0.771, -10.419], [1.14, 6.296, -10.192], [1.213, 2.579, -10.577], [-3.676, 3.501, -10.311], [-5.179, 2.547, -10.944], [-2.005, 8.061, -10.572], [2.711, 5.331, -10.578], [-3.607, 5.414, -10.216], [-0.421, 3.56, -8.639], [-1.938, 0.776, -8.421], [1.258, 6.332, -8.216], [1.222, 2.509, -8.672], [-3.529, 3.415, -8.329], [-1.881, 8.022, -8.656], [2.91, 5.378, -7.596], [-3.512, 5.387, -8.145], [-5.096, 2.639, -7.53], [-0.286, 5.313, -7.599], [-1.853, 2.607, -7.686], [-6.908, 3.557, -7.724], [2.63, 3.363, -7.656], [-1.854, 6.286, -8.022], [-4.852, 2.725, -5.56], [-3.21, 5.518, -5.262], [-1.603, 2.717, -5.667], [-0.037, 5.434, -5.582], [0.059, 0.151, -5.566], [1.662, 2.755, -5.53], [3.154, 5.537, -5.58], [-6.301, 3.712, -4.766], [3.242, 3.754, -4.803], [-3.198, 3.651, -4.963], [-1.591, 6.465, -4.962], [-1.634, 0.928, -4.91], [-0.025, 3.627, -4.915], [1.543, 6.404, -4.92], [-6.377, 3.682, -2.917], [3.188, 3.682, -2.917], [-3.188, 3.682, -2.917], [-1.594, 6.443, -2.917], [-1.594, 0.92, -2.917], [0.0, 3.682, -2.917], [1.594, 6.443, -2.917], [-4.783, 2.761, -2.277], [-3.188, 5.522, -2.277], [-1.594, 2.761, -2.277], [0.0, 5.522, -2.277], [0.0, 0.0, -2.277], [1.594, 2.761, -2.277], [3.188, 5.522, -2.277], [-4.783, 2.761, -0.32], [-3.188, 5.522, -0.32], [-1.594, 2.761, -0.32], [0.0, 5.522, -0.32], [0.0, 0.0, -0.32], [1.594, 2.761, -0.32], [3.188, 5.522, -0.32], [-6.377, 3.682, 0.32], [3.188, 3.682, 0.32], [-3.188, 3.682, 0.32], [-1.594, 6.443, 0.32], [-1.594, 0.92, 0.32], [0.0, 3.682, 0.32], [1.594, 6.443, 0.32], [-6.377, 3.682, 2.277], [3.188, 3.682, 2.277], [-3.188, 3.682, 2.277], [-1.594, 6.443, 2.277], [-1.594, 0.92, 2.277], [0.0, 3.682, 2.277], [1.594, 6.443, 2.277], [-4.783, 2.761, 2.917], [-3.188, 5.522, 2.917], [-1.594, 2.761, 2.917], [0.0, 5.522, 2.917], [0.0, 0.0, 2.917], [1.594, 2.761, 2.917], [3.188, 5.522, 2.917], [-4.788, 2.76, 4.876], [-3.192, 5.523, 4.874], [-1.592, 2.758, 4.875], [0.002, 5.526, 4.874], [0.002, 0.006, 4.876], [1.598, 2.757, 4.876], [3.188, 5.523, 4.872], [-6.377, 3.682, 5.525], [3.187, 3.686, 5.509], [-3.19, 3.677, 5.494], [-1.598, 6.447, 5.495], [-1.596, 0.917, 5.508], [0.006, 3.684, 5.494], [1.598, 6.443, 5.509], [0.024, 3.688, 7.446], [-3.195, 3.66, 7.445], [-1.61, 6.461, 7.446], [1.606, 6.448, 7.47], [-1.596, 0.909, 7.469], [3.179, 3.69, 7.469], [-6.377, 3.682, 7.501], [-1.572, 2.764, 8.048], [-0.012, 5.541, 8.052], [-3.198, 5.503, 8.051], [1.601, 2.77, 8.119], [-0.01, 0.001, 8.117], [-4.777, 2.752, 8.117], [3.188, 5.522, 8.136], [-1.494, 2.804, 9.971], [-0.086, 5.589, 9.977], [-3.204, 5.415, 9.974], [1.616, 2.794, 10.102], [-4.762, 2.725, 10.1], [6.336, 5.524, 10.101], [3.19, 5.522, 10.126], [-6.376, 3.68, 10.674], [-3.126, 3.608, 10.709], [0.034, 3.772, 10.71], [-1.69, 6.428, 10.71], [-1.6, 0.976, 10.79], [1.552, 6.411, 10.797], [3.237, 3.661, 10.8], [-2.45, 2.262, 12.59], [-3.175, 6.504, 12.595], [0.872, 5.007, 12.589], [-6.365, 3.665, 12.892], [-0.039, 2.739, 14.225], [-0.745, 6.846, 14.232], [-3.954, 4.183, 14.229], [3.204, 5.515, 14.222], [-4.76, 1.823, 15.954], [-0.799, 0.432, 15.952], [-1.581, 4.589, 15.936], [2.385, 3.226, 15.952], [-2.373, 2.288, 17.556], [-6.369, 3.672, 17.542], [0.808, 5.049, 17.554], [-3.182, 6.428, 17.536], [-0.796, 6.899, 19.186], [3.21, 5.508, 19.198], [-3.981, 4.133, 19.161], [0.014, 2.74, 19.194], [-4.786, 1.826, 20.827], [-0.775, 0.416, 20.911], [-1.586, 4.614, 20.835], [2.399, 3.22, 20.851], [-3.209, 6.352, 22.407], [0.78, 5.088, 22.453], [-6.281, 3.672, 22.423], [-2.423, 2.351, 22.4]]}}], "notes_on_the_results": {"notes": ["the search could add or remove atoms at the chemical potentials given, as if from a reservoir, and the interface energy includes what that gained; had the two crystals been their only source, with pure elements left over, the same cells would give 2.65 J/m², or less if those elements reacted in turn"]}, "run_times": ["structure search with the learned potential PET-MAD (160 atoms): 828 s on 16 vCPUs (AMD EPYC).", "r²SCAN relaxation in our DFT code (160 atoms): 262 s on 16 vCPUs (Intel Xeon).", "r²SCAN single point in our DFT code (160 atoms): 718 s on 16 vCPUs (AMD EPYC)."]}